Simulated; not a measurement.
{"step": "SiHCl* → SiCl* + H*", "face": "HfSi(210)", "about": "Part of a network of reactions for the thermal atomic layer deposition of HfSi on itself. The slab was cut from the crystal at rev-vdW-DF2's lattice (a = 6.878, b = 3.778, c = 5.234 Å), and is 6.0 Å thick, with its lowest 42% of atoms held and Si outermost. In rev-vdW-DF2 it had the lowest surface energy of 39 endings of 9 low-index faces that aren't polar, each in its smallest cell, at chemical potentials midway between those of the film's equilibria with its two neighbouring solids. In rev-vdW-DF2's tests of this slab with Cl, CO and an adatom, a finer k-mesh than the energies' moved an energy of adsorption by up to 0.004 eV (0.2%), a wider cell (where the site was the same) by 0.009 eV (0.5%), and more held layers by 0.07 eV (4.1%), where the percentages are of those energies' mean size.", "method": "Plane-wave PAW DFT in our DFT code. rev-vdW-DF2 made the structures and vibrations, from starts that learned potentials proposed, and r²SCAN+rVV10, optB88-vdW and RPBE are single points on those structures. optB88-vdW is close kin to rev-vdW-DF2, so their agreement shows little, and RPBE has no dispersion, so it binds large fragments too weakly. A star marks what is adsorbed. Each fragment is alone in its cell on a clean face, where a film that grows is crowded and rough. Energies are electronic, with no zero-point energy unless they say so. The slab is Hf24Si24, with its lowest 20 atoms held, in a cell of 1.07 nm² by 22.5 Å, with a dipole correction. Its k-mesh is 2×2 shifted for structures and 3×3 for energies, which are extrapolated from a Gaussian smearing of 0.2 eV. Each energy had a search for lower electronic states. rev-vdW-DF2's also tested for a magnet, and the other methods have spin only where it found one. Wavenumbers are with the slab held still, so by the reduced mass the stretch of a bond to one of its atoms is too low, by up to about half where that atom is much the lighter. Reactants and products are each at their lowest found, and apart, from runs that aren't among those timed here. Atoms count as bonded within 1.22 times the sum of their covalent radii plus 0.1 Å, and hollows of different stacking aren't told apart.", "search": "The learned potential PET-MAD began 18 scans and 40 guesses with the bonds half made, and refined the lowest, which it also tried at 24 other places. Another learned potential climbed from 32 copies of the lowest tops. DFT tried 3 of the lowest paths, and a lower one may exist. Moves between sites and conformers are taken to be faster than the step. One calculator jumped between all these structures, which is the likely cause of any warning on its trajectory's energy.", "known_errors": ["Against 15 barriers of small molecules on Ru, Rh, Ir and NiAl, derived from measurements (three are those of functionals that match molecular beams, one of them RPBE), the mean absolute error was 0.41 eV (46% of the mean size) in rev-vdW-DF2, 0.50 (55%) in r²SCAN+rVV10, 0.35 (39%) in optB88-vdW and 0.16 (18%) in RPBE. On average rev-vdW-DF2 put the 7 from the gas 0.56 eV (77%) too low, the 5 splittings on the surface 0.29 eV (31%) too low and the 3 recombinations 0.28 eV (22%) too high. In rev-vdW-DF2, 29 differences between them of over 0.2 eV (0.87 on average) were 58% off, and 86% had the right sign. So rev-vdW-DF2 missed our pass mark (0.2 eV and 25%, with differences under 50% off and 85% right in sign). RPBE met it. Trends between faces are barely tested. No measured case had a halogen, a precursor or a large ligand, or was on Mo or a silicide.", "A random 162 steps were searched again on PET-MAD alone, about three times as hard and from another seed. In rev-vdW-DF2 its top was over 0.1 eV lower (about 14% of a typical barrier) in 24, and that much higher in 11. Only 10 of the lower ones were converged saddles that lead to the products, and those were at most 0.5 eV lower.", "As a test of the program alone, VASP made r²SCAN+rVV10 single points on the same structures for 1099 steps of smaller fragments without spin. Its barriers differed from our DFT code's by a mean 0.004 eV (0.6% of their mean size), and by at most 0.03."], "outcome": "The top is a saddle that was converged on DFT's forces, with a negative curvature along its mode. DFT relaxations from its two sides gave the structures before and after it. Those could stop at 0.05 eV/Å, so either may be a shelf and no true minimum.", "top_above_the_reactants_eV": {"rev-vdW-DF2": 0.45, "r²SCAN+rVV10": 0.59, "optB88-vdW": 0.48, "RPBE": 0.53, "range": "0.14 eV, 27% of their mean size (0.14 eV without RPBE)"}, "reaction_energy_eV": {"rev-vdW-DF2": 0.19, "r²SCAN+rVV10": 0.3, "optB88-vdW": 0.22, "RPBE": 0.3, "range": "0.11 eV, 44% of their mean size (0.11 eV without RPBE)", "signs": "agree"}, "rates": {"about": "By transition-state theory, at kT/h over the highest in free energy of the top and the two sides, with no tunnelling, diffusion or count of equivalent paths. Where two fragments meet, a constant is per site, and is to be multiplied by both coverages. The adsorbate's atoms vibrate harmonically on a rigid slab, with imaginary modes and those under 50 cm⁻¹ raised to that, which understates the entropy of what is loosely bound.", "°C": [200, 300, 400], "forward": {"rev-vdW-DF2_zero_point_change_to_the_top_eV": -0.08, "rev-vdW-DF2_prefactor_over_the_top_at_300_°C_per_s": "9.5e+12", "log10_rate_constant_per_s": {"rev-vdW-DF2": [9.0, 9.8, 10.3], "r²SCAN+rVV10": [7.6, 8.6, 9.3], "optB88-vdW": [8.7, 9.5, 10.0], "RPBE": [8.2, 9.0, 9.7], "range": [1.4, 1.2, 1.0], "range_without_RPBE": [1.4, 1.2, 1.0]}}, "backward": {"rev-vdW-DF2_zero_point_change_to_the_top_eV": -0.06, "rev-vdW-DF2_prefactor_over_the_top_at_300_°C_per_s": "1.1e+13", "log10_rate_constant_per_s": {"rev-vdW-DF2": [10.9, 11.3, 11.6], "r²SCAN+rVV10": [10.5, 11.0, 11.4], "optB88-vdW": [10.8, 11.2, 11.5], "RPBE": [11.1, 11.5, 11.8], "range": [0.6, 0.5, 0.4], "range_without_RPBE": [0.4, 0.3, 0.2]}}}, "in_rev-vdW-DF2": {"apart": {"SiHCl*": "Si to 2 Hf and 1 Si; Cl to 1 Hf", "H*": "H to 2 Hf", "SiCl*": "Si to 2 Hf and 1 Si; Cl to 1 Hf"}, "along_the_path": {"before": {"eV_against_the_top_on_the_structures_mesh": -0.34, "parting_Si1–H2_Å": 1.6, "bonded": "Si to 2 Hf and 1 Si; H to 1 Hf; Cl to 1 Hf"}, "top": {"eV_against_the_top_on_the_structures_mesh": 0.0, "parting_Si1–H2_Å": 2.13, "bonded": "Si to 2 Hf and 1 Si; H to 1 Hf; Cl to 1 Hf"}, "after": {"eV_against_the_top_on_the_structures_mesh": -0.27, "parting_Si1–H2_Å": 2.93, "bonded": "Si to 2 Hf and 1 Si; H to 2 Hf; Cl to 1 Hf"}}, "at_the_top": {"bonds_to_the_slab_Å": {"Si1–Si(s)": [2.45], "Si1–Hf(s)": [2.74, 3.23], "H2–Hf(s)": [1.96], "Cl3–Hf(s)": [2.5]}, "own_bonds_Å": {"Si1–Cl3": 2.38}, "bader_charge_e": -0.79, "bader_charges_e": {"Si1": 0.28, "H2": -0.41, "Cl3": -0.67}, "work_function_eV": {"clean": 4.4, "with_it": 4.63}, "d_band_centre_of_the_bonded_atoms_when_clean_eV": 1.42, "largest_move_of_a_slab_atom_Å": 0.17, "wavenumbers_cm-1": "775i 80 101 182 197 240 280 495 1348", "structure_Å": "Si1 0.00 0.00 1.65; H2 -1.62 1.10 0.82; Cl3 -1.45 -1.81 2.17; Hf(s) -0.59 0.97 -0.84; Hf(s) -1.20 -2.29 -0.28; Si(s) 1.32 -1.26 0.02"}}, "run_times": ["a search for a fragment's poses with the learned potential PET-MAD (51 atoms): 113 s on 16 vCPUs (Intel Xeon).", "a search for a step's saddles with the learned potential PET-MAD (51 atoms): 554 s on 16 vCPUs (AMD EPYC).", "rev-vdW-DF2 search for a saddle and its ends in our DFT code, with the learned potential PET-MAD choosing the steps (51 atoms): 784 s on 16 vCPUs (Intel Xeon).", "rev-vdW-DF2 relaxation of a slab in our DFT code (48 atoms): 69 s on 16 vCPUs (Intel Xeon).", "rev-vdW-DF2 single point on a slab in our DFT code, with a search for lower electronic states, 3 runs (48 to 51 atoms): 25 to 248 s each on 16 vCPUs (AMD EPYC, Intel Xeon).", "r²SCAN+rVV10 single point on a slab in our DFT code, with a search for lower electronic states, 2 runs (48 to 51 atoms): 80 to 90 s each on 16 vCPUs (AMD EPYC).", "optB88-vdW single point on a slab in our DFT code, with a search for lower electronic states, 2 runs (48 to 51 atoms): 39 to 50 s each on 16 vCPUs (AMD EPYC).", "RPBE single point on a slab in our DFT code, with a search for lower electronic states, 2 runs (48 to 51 atoms): 24 to 33 s each on 16 vCPUs (AMD EPYC).", "searches for saddles and their ends with a learned potential, and not DFT (51 atoms): 25 s on one shared H100.", "rev-vdW-DF2 force constants of an adsorbate by finite differences in our DFT code (51 atoms): 214 s on 16 vCPUs (AMD EPYC)."]}